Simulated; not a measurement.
{"material": "amorphous SiO₂/largely crystalline HfO₂ with an oxide layer of 50% Ba and 50% Ca", "family": "dipole layers between amorphous silica and largely crystalline hafnia", "design": {"dopant": "Ca", "codopant": "Ba", "share": 50}, "added_cations_1e14_per_cm2": {"Ba": 3.63, "Ca": 3.63}, "method": "Learned potentials made this structure. NEP89 quenched the two films, and PET-MAD relaxed them, and then, with every mass set to 25 u, melted the middle of the stack at 5000 K, held it at 3200 K for 4.5 ps, cooled it to 1400 K in 9 ps and then to 100 K, and relaxed it. r²SCAN at 500 eV (PAW, Γ point, dipole correction) then relaxed it for up to 12 steps, towards 0.12 eV/Å. Atoms tagged 0 stayed where the potentials put them, and those tagged 2 moved as one body. The undoped stacks' and crystalline oxides' values were calculated beforehand in the DFT code, with the same PAW files. A threshold shift is the vacuum step of a blank, which is the same stack with a layer of HfO₂, less this stack's.", "check_against_measurements": "This method missed its check: for six elements, differences between mean shifts were 0.32 V off, where 0.25 was allowed and predicting no change gives 0.44. That supports a large change's direction, and not its size. The other quantities are unchecked. No measured shift was compared for Ba. No measured shift was compared for Ca.", "limits": "There is no silicon channel, gate metal or fixed charge, and the layer was put at the interface by hand. The potentials have no explicit long-range electrostatics. PET-MAD's energies favour large dipoles more than r²SCAN's do, so it probably exaggerates differences between layers. The slab's free faces can set its gap. The melt's height is fixed by an assumed volume for each oxide, which the added thickness mostly repeats.", "note": "This is one small glass. Its step scatters from glass to glass by 0.6 to 1.2 V, depending on the layer, so only the mean of many is a prediction. A state's shares are as the DFT code divides it among the atoms, and another division would give other shares.", "zero_of_the_shifts": "The blank only adds HfO₂ to HfO₂, which should shift nothing, yet its vacuum step lies 0.26 ± 0.05 V from that of the stack with no layer, for an unknown cause. So the zero of these shifts is unsure by about that much, and those from the blank were mostly more negative than the measured ones.", "threshold_shift_of_all_cells_V": {"mean": -1.093, "standard_error": 0.077, "cells": 128, "mean_from_the_stack_with_no_layer": -0.828}, "r2SCAN": {"vacuum_step_hafnia_less_silica_eV": -0.105, "slab_gap_eV": 3.805, "highest_filled_state_shares": {"O": 0.96, "Si": 0.0, "Hf": 0.04, "Ba": 0.0, "Ca": 0.0}, "lowest_empty_state_shares": {"O": 0.47, "Si": 0.01, "Hf": 0.46, "Ba": 0.01, "Ca": 0.04}, "threshold_shift_V": -0.997, "largest_force_left_eV_per_angstrom": 0.107, "dopants": {"Ba": {"effective_coordination_number": 5.93, "oxygen_bond_angstrom": 2.721, "share_of_its_oxygens_on_Si": 0.8, "share_of_its_oxygens_on_Hf": 0.35}, "Ca": {"effective_coordination_number": 5.11, "oxygen_bond_angstrom": 2.403, "share_of_its_oxygens_on_Si": 0.35, "share_of_its_oxygens_on_Hf": 0.83}}, "Si_O_Si_bridges": 41, "oxygens_on_one_Si": 14, "O_O_bonds": 0}, "structure_from_the_learned_potentials": {"cell_angstrom": [10.5, 10.5, 29.0], "elements": "O Si O Si O O Si Si O Si O Si O O O O Si O O O O Si Si O O O Si O O O O O Si O O O O Si O O O O Si O O Si Si Si O O O Si O O Si O O O O O O Si Si O O O O O Si Si Si Si O O O O O Hf O Hf O Hf O O O O Hf O O O Hf O O O Hf Hf O O O O O Hf O O O Hf O O O O O Hf Hf Hf Hf Hf Hf O O Hf O O O O Hf Hf O Hf O O Hf O Hf O O O O Hf Hf Hf O O O O Ba Ca Ca O Ca Ba O O O Ca O O Ba Ba O O", "tags": "1100011110000011101010000110011010101000100101000000110010011111111111001212111211112212122112111112212212221221121221222122121222221111221212111111111111111111", "positions_angstrom": [[9.852, 5.823, 15.642], [7.077, 3.727, 10.88], [5.775, 4.204, 5.464], [0.482, 7.724, 6.107], [7.397, 4.171, 7.473], [3.971, 9.514, 10.434], [5.55, 9.307, 10.922], [3.144, 6.206, 17.103], [6.842, 5.273, 10.402], [7.151, 4.893, 6.027], [1.87, 5.605, 8.342], [2.647, 4.184, 8.352], [4.549, 8.046, 6.365], [10.038, 4.964, 7.338], [6.979, 2.739, 9.574], [2.897, 3.853, 9.947], [6.431, 6.671, 9.737], [0.224, 9.252, 5.562], [7.778, 7.556, 9.413], [6.677, 8.81, 7.478], [5.589, 9.902, 12.382], [1.114, 0.074, 6.015], [10.056, 5.0, 5.707], [2.691, 8.866, 8.268], [0.391, 0.531, 7.383], [1.622, 5.381, 11.692], [3.12, 4.701, 11.354], [0.072, 7.45, 7.682], [1.223, 1.496, 5.234], [10.361, 6.074, 9.914], [10.22, 8.381, 16.441], [8.544, 4.627, 5.203], [2.525, 9.071, 9.831], [0.797, 4.043, 5.227], [3.359, 3.591, 12.606], [3.434, 2.932, 5.518], [6.648, 9.946, 9.869], [5.918, 7.465, 6.996], [4.088, 4.281, 7.617], [10.306, 6.548, 5.225], [5.468, 4.716, 14.203], [8.363, 1.619, 7.568], [0.286, 5.98, 8.363], [0.705, 1.546, 11.926], [2.669, 10.062, 6.068], [10.258, 8.841, 12.858], [9.507, 0.617, 8.191], [7.537, 9.067, 8.823], [5.611, 6.534, 8.288], [2.092, 7.518, 6.055], [8.942, 9.605, 8.295], [4.738, 3.371, 6.421], [8.351, 3.52, 11.813], [9.831, 1.139, 9.685], [7.131, 2.637, 7.958], [1.788, 3.089, 7.48], [10.396, 7.269, 12.257], [5.706, 2.26, 7.191], [6.842, 6.506, 6.059], [8.987, 8.728, 13.848], [1.915, 7.755, 10.566], [0.207, 0.478, 10.874], [4.93, 3.547, 13.235], [5.75, 7.678, 10.857], [4.196, 5.802, 11.551], [9.835, 9.774, 11.56], [1.682, 10.154, 20.157], [1.565, 10.31, 10.206], [0.115, 6.801, 16.651], [0.828, 6.67, 11.08], [1.808, 2.898, 5.843], [3.081, 8.616, 6.702], [5.01, 10.092, 17.353], [1.955, 8.953, 23.793], [9.74, 2.706, 19.537], [5.455, 8.951, 23.789], [5.503, 5.3, 20.2], [0.377, 0.971, 19.615], [9.238, 10.399, 20.0], [3.706, 2.554, 23.356], [5.057, 2.101, 14.004], [2.276, 2.666, 17.06], [7.086, 1.124, 18.665], [7.585, 9.153, 17.518], [3.708, 4.023, 21.965], [7.207, 4.022, 21.974], [8.332, 9.442, 15.675], [1.964, 6.51, 23.738], [3.386, 6.426, 18.672], [0.204, 4.026, 21.977], [7.204, 2.549, 23.36], [1.762, 6.665, 16.406], [8.752, 3.022, 14.627], [8.954, 6.509, 23.745], [3.806, 4.538, 19.429], [4.893, 1.246, 18.725], [5.634, 3.22, 18.828], [6.949, 0.301, 15.038], [8.652, 4.987, 19.989], [1.958, 3.702, 23.785], [7.209, 1.297, 21.774], [5.006, 0.531, 15.524], [3.713, 6.552, 21.779], [0.197, 1.3, 21.779], [6.743, 7.992, 15.347], [5.458, 5.141, 22.262], [0.202, 9.272, 21.98], [7.208, 6.55, 21.783], [10.489, 6.419, 18.274], [3.704, 9.271, 21.973], [8.953, 3.701, 23.793], [7.316, 9.641, 19.456], [0.072, 4.618, 19.233], [3.706, 7.803, 23.366], [5.855, 7.936, 17.162], [0.205, 7.805, 23.373], [8.955, 5.142, 22.269], [3.176, 2.525, 19.018], [5.456, 1.258, 23.725], [7.205, 7.802, 23.37], [3.704, 1.297, 21.774], [1.151, 1.095, 17.737], [7.207, 9.269, 21.975], [5.456, 6.507, 23.739], [9.688, 2.523, 16.224], [0.203, 2.554, 23.363], [5.97, 8.079, 19.225], [5.456, 10.385, 22.256], [0.207, 6.552, 21.788], [8.953, 8.953, 23.797], [1.953, 10.389, 22.262], [5.452, 3.7, 23.786], [7.689, 2.908, 19.22], [4.287, 6.958, 16.228], [6.667, 6.107, 17.636], [5.47, 10.481, 20.148], [1.953, 1.262, 23.73], [8.953, 10.389, 22.263], [7.147, 6.477, 19.614], [1.958, 5.142, 22.263], [1.857, 4.785, 20.113], [8.951, 1.259, 23.736], [8.128, 3.36, 17.392], [4.266, 2.007, 16.686], [8.071, 6.071, 14.032], [0.207, 8.148, 19.915], [1.198, 10.07, 15.707], [3.434, 4.541, 17.142], [7.377, 1.688, 13.282], [3.092, 0.722, 12.52], [9.525, 0.564, 15.987], [8.484, 7.937, 19.834], [0.606, 3.785, 17.522], [5.854, 4.172, 16.582], [5.839, 3.247, 11.882], [1.169, 2.396, 15.371], [0.211, 3.619, 13.075], [4.387, 7.469, 13.581], [1.116, 9.348, 13.518], [3.518, 10.061, 14.803]]}, "structure_after_r2SCAN": {"cell_angstrom": [10.5, 10.5, 29.0], "elements": "O Si O Si O O Si Si O Si O Si O O O O Si O O O O Si Si O O O Si O O O O O Si O O O O Si O O O O Si O O Si Si Si O O O Si O O Si O O O O O O Si Si O O O O O Si Si Si Si O O O O O Hf O Hf O Hf O O O O Hf O O O Hf O O O Hf Hf O O O O O Hf O O O Hf O O O O O Hf Hf Hf Hf Hf Hf O O Hf O O O O Hf Hf O Hf O O Hf O Hf O O O O Hf Hf Hf O O O O Ba Ca Ca O Ca Ba O O O Ca O O Ba Ba O O", "tags": "1100011110000011101010000110011010101000100101000000110010011111111111001212111211112212122112111112212212221221121221222122121222221111221212111111111111111111", "positions_angstrom": [[9.573, 5.361, 15.271], [7.078, 3.716, 10.869], [5.775, 4.204, 5.464], [0.482, 7.724, 6.107], [7.397, 4.171, 7.473], [3.913, 9.45, 10.49], [5.52, 9.309, 10.912], [2.852, 5.715, 16.846], [6.766, 5.258, 10.396], [7.151, 4.893, 6.027], [1.87, 5.605, 8.342], [2.647, 4.184, 8.352], [4.549, 8.046, 6.365], [10.038, 4.964, 7.338], [7.015, 2.724, 9.567], [2.837, 3.754, 9.911], [6.395, 6.67, 9.749], [0.224, 9.252, 5.562], [7.751, 7.555, 9.429], [6.677, 8.81, 7.478], [5.65, 9.995, 12.321], [1.114, 0.074, 6.015], [10.056, 5.0, 5.707], [2.691, 8.866, 8.268], [0.391, 0.531, 7.383], [1.626, 5.294, 11.699], [3.097, 4.577, 11.311], [0.072, 7.45, 7.682], [1.223, 1.496, 5.234], [10.342, 5.992, 9.898], [9.96, 7.873, 16.174], [8.544, 4.627, 5.203], [2.486, 9.012, 9.84], [0.797, 4.043, 5.227], [3.358, 3.449, 12.526], [3.434, 2.932, 5.518], [6.598, 9.937, 9.829], [5.918, 7.465, 6.996], [4.088, 4.281, 7.617], [10.306, 6.548, 5.225], [5.413, 4.512, 14.104], [8.363, 1.619, 7.568], [0.286, 5.98, 8.363], [0.562, 1.446, 11.948], [2.669, 10.062, 6.068], [10.059, 8.714, 12.731], [9.507, 0.617, 8.191], [7.537, 9.067, 8.823], [5.611, 6.534, 8.288], [2.092, 7.518, 6.055], [8.942, 9.605, 8.295], [4.738, 3.371, 6.421], [8.374, 3.713, 11.775], [9.811, 1.142, 9.676], [7.131, 2.637, 7.958], [1.788, 3.089, 7.48], [10.329, 7.153, 12.187], [5.706, 2.26, 7.191], [6.842, 6.506, 6.059], [8.72, 8.539, 13.608], [1.892, 7.664, 10.538], [0.113, 0.398, 10.866], [4.92, 3.316, 13.161], [5.726, 7.675, 10.882], [4.198, 5.663, 11.401], [9.68, 9.675, 11.433], [1.342, 9.579, 19.906], [1.484, 10.216, 10.22], [-0.182, 6.282, 16.349], [0.819, 6.565, 11.067], [1.808, 2.898, 5.843], [3.081, 8.616, 6.702], [4.789, 9.602, 17.133], [1.622, 8.392, 23.547], [9.465, 2.182, 19.233], [5.122, 8.39, 23.543], [5.186, 4.795, 19.956], [0.058, 0.428, 19.402], [8.92, 9.861, 19.762], [3.373, 1.993, 23.109], [4.987, 1.883, 13.949], [2.05, 2.193, 16.864], [6.782, 0.604, 18.471], [7.333, 8.634, 17.335], [3.375, 3.462, 21.718], [6.874, 3.461, 21.727], [8.111, 9.008, 15.538], [1.631, 5.95, 23.492], [3.022, 5.926, 18.426], [-0.128, 3.465, 21.73], [6.872, 1.988, 23.114], [1.463, 6.111, 16.115], [8.656, 2.408, 14.406], [8.622, 5.948, 23.498], [3.49, 4.073, 19.206], [4.624, 0.766, 18.523], [5.386, 2.737, 18.593], [6.819, -0.028, 14.979], [8.321, 4.434, 19.727], [1.626, 3.141, 23.539], [6.876, 0.736, 21.528], [4.866, 0.093, 15.363], [3.38, 5.991, 21.533], [-0.135, 0.739, 21.532], [6.443, 7.651, 15.087], [5.125, 4.58, 22.015], [-0.13, 8.711, 21.733], [6.875, 5.989, 21.536], [10.137, 5.886, 17.96], [3.371, 8.711, 21.726], [8.62, 3.14, 23.547], [6.988, 9.119, 19.263], [-0.245, 4.113, 18.963], [3.374, 7.242, 23.12], [5.587, 7.464, 16.937], [-0.128, 7.244, 23.127], [8.622, 4.581, 22.023], [2.924, 2.071, 18.809], [5.124, 0.697, 23.479], [6.872, 7.241, 23.123], [3.371, 0.736, 21.527], [0.932, 0.634, 17.568], [6.874, 8.708, 21.729], [5.124, 5.947, 23.493], [9.472, 1.994, 16.065], [-0.129, 1.993, 23.117], [5.652, 7.56, 18.99], [5.123, 9.824, 22.01], [-0.126, 5.992, 21.541], [8.62, 8.392, 23.551], [1.621, 9.828, 22.016], [5.12, 3.139, 23.54], [7.402, 2.397, 18.986], [3.969, 6.563, 16.029], [6.4, 5.639, 17.381], [5.133, 9.943, 19.911], [1.62, 0.701, 23.484], [8.621, 9.828, 22.017], [6.829, 5.956, 19.38], [1.625, 4.581, 22.017], [1.52, 4.268, 19.858], [8.618, 0.698, 23.49], [7.851, 2.826, 17.143], [4.002, 1.495, 16.5], [7.809, 5.868, 13.585], [-0.135, 7.613, 19.664], [0.998, 9.654, 15.626], [3.191, 4.068, 16.854], [7.219, 1.165, 13.105], [2.87, 0.619, 12.571], [9.344, 0.038, 15.954], [8.164, 7.402, 19.625], [0.344, 3.31, 17.254], [5.694, 3.697, 16.35], [5.874, 3.082, 11.832], [1.014, 1.833, 15.17], [0.103, 3.545, 13.197], [4.206, 7.245, 13.471], [0.876, 9.255, 13.426], [3.443, 9.6, 14.55]]}, "run_times": ["melt and quench of 2 cells with the learned potential PET-MAD, 64 runs (160 atoms): 1,966 to 6,242 s each on 4 vCPUs (AMD EPYC, Intel Xeon).", "r²SCAN relaxation, 128 runs (160 atoms): 118 to 1,112 s each on 16 vCPUs (AMD EPYC, Intel Xeon).", "HSE06 single point, 4 runs (160 atoms): 519 to 1,405 s each on 16 vCPUs (AMD EPYC, Intel Xeon)."]}